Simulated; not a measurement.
{"material": "amorphous SiO₂/largely crystalline HfO₂ with an oxide layer of 75% La and 25% Rb", "family": "dipole layers between amorphous silica and largely crystalline hafnia", "design": {"dopant": "Rb", "codopant": "La", "share": 75}, "added_cations_1e14_per_cm2": {"La": 5.44, "Rb": 1.81}, "method": "Learned potentials made this structure. NEP89 quenched the two films, and PET-MAD relaxed them, and then, with every mass set to 25 u, melted the middle of the stack at 5000 K, held it at 3200 K for 4.5 ps, cooled it to 1400 K in 9 ps and then to 100 K, and relaxed it. r²SCAN at 500 eV (PAW, Γ point, dipole correction) then relaxed it for up to 12 steps, towards 0.12 eV/Å. Atoms tagged 0 stayed where the potentials put them, and those tagged 2 moved as one body. The undoped stacks' and crystalline oxides' values were calculated beforehand in the DFT code, with the same PAW files. A threshold shift is the vacuum step of a blank, which is the same stack with a layer of HfO₂, less this stack's.", "check_against_measurements": "This method missed its check: for six elements, differences between mean shifts were 0.32 V off, where 0.25 was allowed and predicting no change gives 0.44. That supports a large change's direction, and not its size. The other quantities are unchecked. No measured shift was compared for Rb.", "limits": "There is no silicon channel, gate metal or fixed charge, and the layer was put at the interface by hand. The potentials have no explicit long-range electrostatics. PET-MAD's energies favour large dipoles more than r²SCAN's do, so it probably exaggerates differences between layers. The slab's free faces can set its gap. The melt's height is fixed by an assumed volume for each oxide, which the added thickness mostly repeats.", "note": "This is one small glass. Its step scatters from glass to glass by 0.6 to 1.2 V, depending on the layer, so only the mean of many is a prediction. A state's shares are as the DFT code divides it among the atoms, and another division would give other shares.", "zero_of_the_shifts": "The blank only adds HfO₂ to HfO₂, which should shift nothing, yet its vacuum step lies 0.26 ± 0.05 V from that of the stack with no layer, for an unknown cause. So the zero of these shifts is unsure by about that much, and those from the blank were mostly more negative than the measured ones.", "threshold_shift_of_all_cells_V": {"mean": -1.153, "standard_error": 0.085, "cells": 126, "mean_from_the_stack_with_no_layer": -0.885}, "r2SCAN": {"vacuum_step_hafnia_less_silica_eV": -0.196, "slab_gap_eV": 3.851, "highest_filled_state_shares": {"O": 0.94, "Si": 0.0, "Hf": 0.03, "Rb": 0.0, "La": 0.02}, "lowest_empty_state_shares": {"O": 0.42, "Si": 0.09, "Hf": 0.06, "Rb": 0.0, "La": 0.43}, "threshold_shift_V": -1.363, "largest_force_left_eV_per_angstrom": 0.895, "dopants": {"La": {"effective_coordination_number": 5.9, "oxygen_bond_angstrom": 2.47, "share_of_its_oxygens_on_Si": 0.56, "share_of_its_oxygens_on_Hf": 0.52}, "Rb": {"effective_coordination_number": 7.69, "oxygen_bond_angstrom": 2.876, "share_of_its_oxygens_on_Si": 0.35, "share_of_its_oxygens_on_Hf": 0.76}}, "Si_O_Si_bridges": 42, "oxygens_on_one_Si": 12, "O_O_bonds": 0}, "structure_from_the_learned_potentials": {"cell_angstrom": [10.5, 10.5, 29.0], "elements": "O O Si O O O O Si Si O O Si O O O Si O O Si Si Si O O Si O O O Si O O Si Si O O O O O Si Si O O O Si Si O O Si O O Si O O O O O O O O O Si O Si Si O O O O Si Si O O Si O Hf O Hf O Hf Hf O O Hf Hf O O O O Hf O O O O O O O Hf O Hf O Hf O Hf O O Hf O O Hf O O O Hf O Hf O O O O O Hf O O O Hf O O O O Hf Hf O Hf Hf Hf O O O Hf O O O O O Hf O Rb O O O O La O O Rb La O La O La O La La", "tags": "011101000101001110010010000011001100010010101110111010100001101011110111112211121121222211222112111112122111222222221111121112121221121222211222111111111111111111", "positions_angstrom": [[2.293, 9.936, 6.976], [7.856, 0.69, 9.844], [6.647, 8.728, 14.0], [2.846, 5.45, 10.407], [10.026, 10.475, 7.182], [10.184, 8.289, 11.371], [7.614, 9.796, 5.873], [3.198, 8.731, 6.382], [0.568, 2.601, 8.45], [7.595, 2.557, 17.254], [9.346, 1.275, 5.085], [5.214, 10.281, 12.046], [1.461, 1.271, 8.457], [9.196, 4.045, 5.216], [6.788, 0.23, 16.259], [6.328, 5.684, 9.557], [4.126, 6.352, 12.501], [6.15, 9.936, 8.028], [1.002, 10.329, 7.876], [8.292, 4.596, 11.381], [3.392, 6.002, 7.258], [3.493, 7.612, 7.535], [7.141, 4.629, 12.484], [0.441, 7.893, 5.582], [5.853, 1.203, 6.067], [0.282, 7.858, 7.223], [1.754, 5.787, 7.325], [6.083, 5.442, 6.524], [7.876, 5.254, 9.939], [5.467, 0.335, 10.539], [0.398, 6.431, 8.034], [9.341, 2.633, 6.005], [5.869, 7.024, 10.422], [3.454, 2.82, 10.434], [2.081, 8.043, 5.31], [0.166, 2.857, 6.908], [4.703, 9.292, 5.9], [3.05, 4.09, 9.518], [6.062, 10.117, 6.412], [10.09, 9.16, 5.001], [5.469, 4.481, 10.157], [6.029, 2.026, 8.528], [5.296, 7.342, 11.881], [9.2, 10.286, 5.776], [0.783, 9.52, 9.311], [1.484, 3.759, 9.067], [0.47, 9.679, 10.908], [9.614, 5.577, 7.438], [10.086, 0.62, 11.155], [8.015, 1.047, 16.922], [9.71, 2.434, 9.242], [6.267, 6.156, 7.967], [6.487, 7.439, 12.982], [4.55, 5.86, 6.057], [4.534, 8.798, 11.919], [10.116, 6.56, 5.07], [7.469, 5.895, 5.751], [5.995, 3.833, 6.528], [8.076, 2.392, 6.985], [6.362, 0.577, 9.207], [4.288, 0.866, 12.804], [9.087, 5.544, 5.862], [9.016, 1.643, 10.435], [3.85, 4.76, 8.228], [6.574, 10.049, 12.969], [1.453, 6.552, 12.208], [9.607, 5.544, 11.776], [2.744, 5.546, 11.996], [6.465, 2.39, 7.01], [8.609, 2.923, 11.376], [0.379, 6.51, 9.631], [0.114, 6.716, 11.226], [6.182, 7.084, 19.414], [8.33, 9.283, 19.658], [4.683, 0.642, 21.99], [8.175, 1.904, 23.569], [8.205, 8.177, 17.988], [0.821, 6.25, 19.854], [2.786, 3.351, 18.805], [6.421, 3.055, 23.998], [2.69, 10.002, 15.363], [1.303, 5.882, 16.551], [9.921, 4.49, 22.466], [9.88, 4.896, 20.352], [4.682, 5.892, 21.984], [9.928, 0.613, 23.943], [1.172, 0.647, 21.985], [4.677, 7.151, 23.566], [9.526, 1.111, 16.184], [9.536, 7.451, 20.066], [9.931, 8.305, 23.996], [8.178, 8.62, 22.183], [4.68, 8.619, 22.177], [6.464, 9.932, 20.281], [6.38, 4.619, 20.24], [4.676, 1.904, 23.569], [0.629, 7.388, 15.408], [4.551, 5.948, 19.905], [1.415, 1.935, 14.502], [6.404, 3.903, 18.101], [0.887, 7.361, 18.047], [1.173, 1.905, 23.568], [1.265, 9.964, 18.071], [1.172, 3.371, 22.176], [1.174, 7.155, 23.562], [2.984, 1.76, 20.003], [4.792, 2.992, 14.55], [4.173, 4.29, 15.839], [6.432, 0.614, 23.94], [4.675, 3.366, 22.174], [2.925, 5.862, 23.928], [9.928, 9.742, 22.469], [8.171, 5.897, 21.985], [2.924, 4.485, 22.464], [8.173, 3.37, 22.178], [1.167, 5.895, 21.983], [0.25, 4.248, 16.044], [0.995, 2.157, 18.433], [4.354, 4.705, 18.241], [0.734, 2.365, 16.249], [3.02, 4.571, 20.431], [2.925, 8.302, 23.994], [8.451, 0.235, 18.289], [4.726, 0.558, 19.75], [8.061, 5.032, 18.212], [6.426, 5.862, 23.942], [10.032, 10.121, 20.349], [6.425, 8.304, 23.999], [2.737, 8.596, 18.356], [6.431, 9.737, 22.472], [8.183, 0.647, 21.987], [1.296, 0.568, 19.747], [8.039, 6.069, 19.821], [6.424, 4.489, 22.468], [1.707, 9.951, 11.886], [9.923, 3.056, 23.996], [2.925, 0.613, 23.936], [8.177, 7.152, 23.57], [2.924, 3.054, 23.994], [1.471, 4.928, 18.408], [5.277, 2.183, 18.761], [1.178, 8.622, 22.172], [9.922, 5.863, 23.938], [2.928, 9.738, 22.469], [3.576, 7.566, 16.926], [8.944, 2.434, 19.77], [5.983, 4.874, 16.371], [2.94, 2.908, 16.746], [2.853, 5.644, 15.298], [2.795, 4.132, 12.721], [9.955, 8.984, 16.562], [2.895, 9.807, 20.246], [5.227, 8.825, 14.847], [8.339, 5.378, 14.877], [4.479, 0.782, 15.494], [2.898, 7.133, 19.783], [5.188, 3.351, 12.092], [7.826, 8.425, 15.046], [2.814, 8.115, 14.398], [4.452, 9.86, 18.122], [6.023, 8.219, 17.067], [2.003, 1.735, 12.359]]}, "structure_after_r2SCAN": {"cell_angstrom": [10.5, 10.5, 29.0], "elements": "O O Si O O O O Si Si O O Si O O O Si O O Si Si Si O O Si O O O Si O O Si Si O O O O O Si Si O O O Si Si O O Si O O Si O O O O O O O O O Si O Si Si O O O O Si Si O O Si O Hf O Hf O Hf Hf O O Hf Hf O O O O Hf O O O O O O O Hf O Hf O Hf O Hf O O Hf O O Hf O O O Hf O Hf O O O O O Hf O O O Hf O O O O Hf Hf O Hf Hf Hf O O O Hf O O O O O Hf O Rb O O O O La O O Rb La O La O La O La La", "tags": "011101000101001110010010000011001100010010101110111010100001101011110111112211121121222211222112111112122111222222221111121112121221121222211222111111111111111111", "positions_angstrom": [[2.293, 9.936, 6.976], [7.735, 0.718, 9.916], [6.496, 9.203, 13.755], [2.824, 5.523, 10.369], [10.026, 10.475, 7.182], [10.056, 8.358, 11.325], [7.614, 9.796, 5.873], [3.198, 8.731, 6.382], [0.568, 2.601, 8.45], [7.526, 3.37, 16.626], [9.346, 1.275, 5.085], [4.954, 10.438, 11.859], [1.461, 1.271, 8.457], [9.196, 4.045, 5.216], [6.478, 1.181, 15.513], [6.339, 5.756, 9.565], [4.147, 6.477, 12.422], [6.15, 9.936, 8.028], [1.002, 10.329, 7.876], [8.305, 4.69, 11.354], [3.392, 6.002, 7.258], [3.493, 7.612, 7.535], [7.151, 4.794, 12.439], [0.441, 7.893, 5.582], [5.853, 1.203, 6.067], [0.282, 7.858, 7.223], [1.754, 5.787, 7.325], [6.083, 5.442, 6.524], [7.899, 5.352, 9.916], [5.188, 0.434, 10.345], [0.398, 6.431, 8.034], [9.341, 2.633, 6.005], [5.867, 7.129, 10.362], [3.434, 2.916, 10.487], [2.081, 8.043, 5.31], [0.166, 2.857, 6.908], [4.703, 9.292, 5.9], [3.038, 4.147, 9.528], [6.062, 10.117, 6.412], [10.09, 9.16, 5.001], [5.481, 4.558, 10.159], [6.029, 2.026, 8.528], [5.267, 7.512, 11.795], [9.2, 10.286, 5.776], [0.747, 9.542, 9.313], [1.462, 3.759, 9.107], [0.351, 9.736, 10.884], [9.614, 5.577, 7.438], [9.986, 0.667, 11.133], [7.766, 1.835, 16.248], [9.695, 2.411, 9.225], [6.267, 6.156, 7.967], [6.448, 7.793, 12.864], [4.55, 5.86, 6.057], [4.368, 8.905, 11.748], [10.116, 6.56, 5.07], [7.469, 5.895, 5.751], [5.995, 3.833, 6.528], [8.076, 2.392, 6.985], [6.285, 0.585, 9.191], [3.974, 0.958, 12.639], [9.087, 5.544, 5.862], [8.918, 1.694, 10.416], [3.85, 4.76, 8.228], [6.419, 10.386, 12.59], [1.472, 6.781, 12.089], [9.657, 5.58, 11.747], [2.732, 5.723, 11.953], [6.465, 2.39, 7.01], [8.542, 3.002, 11.324], [0.362, 6.564, 9.613], [0.08, 6.811, 11.19], [6.176, 8.15, 19.113], [8.176, 10.101, 19.156], [4.493, 1.694, 21.329], [7.985, 2.956, 22.908], [8.195, 8.768, 17.606], [0.682, 7.229, 19.254], [2.453, 4.362, 18.234], [6.231, 4.107, 23.337], [2.487, 9.9, 15.622], [0.894, 6.546, 15.887], [9.731, 5.542, 21.806], [9.703, 5.83, 19.707], [4.492, 6.944, 21.324], [9.738, 1.665, 23.282], [0.982, 1.699, 21.325], [4.487, 8.203, 22.906], [9.308, 1.793, 15.561], [9.52, 8.414, 19.579], [9.74, 9.357, 23.335], [7.988, 9.672, 21.522], [4.49, 9.671, 21.517], [6.289, 10.891, 19.651], [6.198, 5.614, 19.5], [4.486, 2.956, 22.908], [0.248, 7.986, 14.698], [4.366, 7.047, 19.061], [1.51, 2.035, 14.312], [6.264, 4.728, 17.472], [0.842, 8.244, 17.303], [0.982, 2.956, 22.907], [1.021, 10.945, 17.495], [0.982, 4.423, 21.516], [0.984, 8.207, 22.902], [2.827, 2.734, 19.291], [4.698, 3.376, 14.302], [3.936, 4.936, 15.296], [6.242, 1.666, 23.28], [4.485, 4.418, 21.514], [2.734, 6.914, 23.268], [9.738, 10.794, 21.809], [7.981, 6.949, 21.325], [2.733, 5.537, 21.803], [7.982, 4.422, 21.518], [0.976, 6.947, 21.322], [0.114, 4.773, 15.291], [0.648, 3.09, 17.897], [4.138, 5.378, 17.563], [0.539, 2.956, 15.819], [2.798, 5.666, 19.735], [2.735, 9.354, 23.334], [8.044, 0.819, 17.532], [4.593, 1.543, 19.174], [7.88, 5.934, 17.479], [6.236, 6.914, 23.281], [9.79, 11.142, 19.685], [6.235, 9.356, 23.339], [2.588, 9.54, 17.727], [6.241, 10.789, 21.811], [7.993, 1.698, 21.327], [1.107, 1.524, 19.149], [7.942, 6.986, 19.108], [6.234, 5.541, 21.808], [1.591, 10.046, 11.854], [9.733, 4.108, 23.335], [2.735, 1.665, 23.276], [7.987, 8.204, 22.91], [2.734, 4.106, 23.333], [1.092, 5.801, 17.76], [5.423, 2.997, 18.258], [0.987, 9.674, 21.512], [9.732, 6.915, 23.278], [2.738, 10.79, 21.808], [4.083, 8.121, 17.294], [8.62, 3.305, 19.163], [5.74, 5.504, 15.684], [2.675, 3.601, 16.258], [2.655, 6.515, 15.017], [2.655, 4.373, 12.779], [9.898, 9.753, 16.011], [2.699, 10.774, 19.583], [5.064, 9.297, 14.53], [8.139, 6.118, 14.62], [4.003, 1.344, 15.284], [2.595, 8.166, 19.282], [5.293, 3.413, 12.118], [7.715, 9.147, 14.772], [2.603, 8.66, 13.771], [4.244, 10.906, 17.498], [6.028, 9.269, 16.81], [1.814, 2.052, 12.113]]}, "run_times": ["melt and quench of 2 cells with the learned potential PET-MAD, 64 runs (162 atoms): 1,971 to 5,144 s each on 4 vCPUs (AMD EPYC, Intel Xeon).", "r²SCAN relaxation, 126 runs (162 atoms): 99 to 1,410 s each on 16 vCPUs (AMD EPYC, Intel Xeon).", "HSE06 single point, 4 runs (162 atoms): 381 to 1,614 s each on 16 vCPUs (AMD EPYC, Intel Xeon)."]}